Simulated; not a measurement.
{"property": "hyperfine couplings of a paramagnetic defect, as ESR and ENDOR would see them", "host": "wurtzite AlN", "formula": "AlN", "defect": "Ru on a site of Al", "symbol": "Ru_Al", "charge": -1, "spin_S": "1", "method": "Every coupling is calculated by DFT, and not measured, in the plane-wave PAW program VASP 6.6.1 (a patched build), with the tensors as in Szász, Hornos, Marsman and Gali (Phys. Rev. B 88, 075202). Each is under its method's name: the screened hybrid HSE06; DD-PBE0, an unscreened hybrid with a share of 1/ε∞ = 0.236 of exact exchange (with ε∞ from r²SCAN in our DFT code); the meta-GGA r²SCAN; or the GGA PBEsol. With less exact exchange a trapped carrier tends to spread further. The cell has 160 sites, on r²SCAN's lattice from our DFT code, with the Γ point alone, a cutoff of 400 eV and the PAW files Al_GW, N and Ru_sv_GW. The starting structure and the spin came from an earlier search over sites, shapes and spins, in r²SCAN and HSE06 in our DFT code. HSE06 relaxed it at that spin, aiming at forces under 0.05 eV/Å. Each method was then made self-consistent at that one structure and spin, from HSE06's orbitals. To show the one k-point's error, which is probably smaller in the hybrids, PBEsol was also run on a 2×2×2 Monkhorst–Pack mesh. The contact term includes VASP's perturbative term for the core's polarisation at N and Ru, which VASP finds with a GGA's potential in every method. It leaves out the frozen core's polarisation at Al. No zero-field splitting is given, since this method can't give one for spins on heavier atoms or on separate anions. The calculation is scalar-relativistic, with no spin–orbit coupling, and so has no g shift and no orbital term. It has no vibrations either. Nuclear spins, moments and abundances are from EasySpin's table, after Stone (IAEA INDC(NDS)-0658 and 0650).", "lab_check": "For transition-metal guests' own nuclei, the method missed its check against 28 measured couplings: HSE06's median error in a coupling's size was 39%, with 8 within 30%. DD-PBE0's was 39%, r²SCAN's 51% and PBEsol's 48%. Even the 16 d³ and d⁵ ions of V to Fe, which have little orbital moment, were all too small in size in HSE06, by 30 to 57%. The 5 d⁷ and d⁸ ions of Co, Ni and Cu, whose orbital term is left out, were all too large, by 15 to 216%. For nuclei other than transition-metal guests' own, the method passed its check against 73 measured couplings of 45 centres: HSE06's median error in a coupling's size was 7%, with 65 within 30%. DD-PBE0's was 7%, r²SCAN's 10% and PBEsol's 19%. HSE06's median error in 16 measured quadrupole couplings' sizes was 8%, and 58 of 71 centres had the point group of their source's model. Signs weren't checked, and many of the measured values were read from abstracts or from others' tables. Another 8 measured centres have no finished calculation.", "known_error": "In tests in HSE06 on a few centres, the largest coupling of the atom with the most spin changed by up to 7% in a cell twice as large (5 centres, in SiC, AlN, Si₃N₄ and HfO₂), by up to 3% with a higher cutoff and finer grids (9 centres), and by under 1% when relaxed further (10). In the first two of those tests, weaker couplings changed by up to 11% and 6%. All of those were at the Γ point. For five more centres in smaller cells of InGaZnO₄, In₂O₃ and ZnO, three of them at a mean-value point, the higher cutoff and finer grids changed none by over 4%. In narrower gaps the spin reaches further, and the errors are larger: for Se⁺ in Si, in PBEsol, 512 sites on a mesh changed the nearest Si's coupling by about 20%, and a weaker one by over a factor of two. Each PAW file was tested on a few small radicals or free ions, against all-electron X2C in PySCF in the same functional, with the coupling's operator by our own code. Each isotope below has VASP's error in a for the worst test with s-like spin, and for the worst with pure p or d spin, whose a comes from polarisation alone, where there was such a test. Those errors are percentages of the all-electron HSE06 value, and a positive one lies on the side away from zero. With p or d spin, much of r²SCAN's and PBEsol's difference from HSE06 in a is this error in the core's treatment, so b and the atoms' spins compare the functionals more fairly. The field gradients weren't tested in that way. Quadrupole couplings of B, Zn, Ga, Ge and In may be somewhat off. Searching 47 defects again, with three times the random moves, found a state that was over 0.1 eV lower at 5 of their 154 stable charges (3%), all in oxides.", "definitions": "Couplings are for H = S·A·I, with the state's whole spin S, and include the sign of the isotope's magnetic moment. The isotropic part a is the contact term. The axial part b is half of the dipolar principal value of largest size, so an axial tensor has a + 2b along its axis and a − b across it. At g = 2, 28.0 MHz splits a line by 1 mT. Vzz is the electric field gradient's principal value of largest size, and η is |Vxx − Vyy|/|Vzz|. In the methods other than HSE06, b and Vzz are from the principal values whose axes lie nearest to HSE06's. An atom's spin is the net spin, in electrons, of all the space that is nearer to it than to any other atom, so a vacancy's is shared among its neighbours. The parts by angular momentum are those within its PAW sphere, which misses much of a diffuse orbital and can take in some of a neighbour's. Places are in Å from the defect's middle. They and the axes are in the Cartesian frame of the primitive cell below. A small v is a vacancy.", "notes": ["Another state, with S = 2, was relaxed too, and in HSE06 lies 0.06 eV above this one, which is too close to tell which is the ground state.", "Spin lies in the d shell of Ru. Except in high-spin d⁵ and octahedral d³, the missing orbital term can change its couplings by up to a factor of three, or even their sign.", "The quadrupole coupling of Al may be somewhat too small, through its PAW file.", "The quadrupole coupling of Ru may be somewhat off, through its PAW file."], "structure_in_HSE06": {"in_words": "One Ru lies on a 4-fold site of Al, with 4 N at 2.11 to 2.13 Å.", "atoms_as_element_x_y_z_spin": ["Ru 0.00 0.00 0.00 1.47", "N 0.00 2.07 -0.42 0.10", "N 1.79 -1.05 -0.41 0.10", "N -1.79 -1.05 -0.42 0.10", "N 0.00 -0.01 2.13 0.01"]}, "spin_on_all_atoms_by_element": {"HSE06": {"Al": 0.15, "N": 0.38, "Ru": 1.47}, "DD-PBE0": {"Al": 0.15, "N": 0.39, "Ru": 1.47}, "r²SCAN": {"Al": 0.15, "N": 0.42, "Ru": 1.43}, "PBEsol": {"Al": 0.19, "N": 0.5, "Ru": 1.3}, "PBEsol on the mesh": {"Al": 0.19, "N": 0.5, "Ru": 1.31}}, "isotopes": {"¹⁰¹Ru": {"I": "5/2", "γ/2π_MHz/T": -2.195, "Q_barn": 0.46, "natural_abundance_percent": 17.06, "tests_on_radicals": {"with pure d spin": {"all_electron_a_in_HSE06_MHz": 149, "VASP's_error_percent": {"HSE06": 1, "r²SCAN": 4, "PBEsol": 0}}}}, "²⁷Al": {"I": "5/2", "γ/2π_MHz/T": 11.103, "Q_barn": 0.1466, "natural_abundance_percent": 100.0, "tests_on_radicals": {"with s-like spin": {"all_electron_a_in_HSE06_MHz": 640, "VASP's_error_percent": {"HSE06": -1, "r²SCAN": -5, "PBEsol": 0}}, "with pure p spin": {"all_electron_a_in_HSE06_MHz": -118, "VASP's_error_percent": {"HSE06": 4, "r²SCAN": 11, "PBEsol": -4}}, "VASP's_error_in_b_in_HSE06_percent": 0}}, "¹⁴N": {"I": "1", "γ/2π_MHz/T": 3.078, "Q_barn": 0.02044, "natural_abundance_percent": 99.632, "tests_on_radicals": {"with s-like spin": {"all_electron_a_in_HSE06_MHz": 127, "VASP's_error_percent": {"HSE06": 2, "r²SCAN": 13, "PBEsol": 5}}, "with pure p spin": {"all_electron_a_in_HSE06_MHz": 26.2, "VASP's_error_percent": {"HSE06": 6, "r²SCAN": 67, "PBEsol": 22}}, "VASP's_error_in_b_in_HSE06_percent": 3}}}, "about_the_shells": "No symmetry was imposed on the runs. The approximate point group has those of the crystal's operations that keep the nearby atoms within 0.07 Å (0.2 Å in a flexible network, if its bonds match), and the main spins and their couplings within 15%, in HSE06 or on a mesh if one was run. Spins and tensors are averaged over it, since the supercell and its k-point often have less symmetry than the defect. Where they split like nuclei by more than that, the group found is too low. A shell is the nuclei of one element that lie about as far from the defect's middle and whose principal values match within about 5% of the largest, by symmetry or by chance. Its values are their mean, and its place, neighbours and axis are those of one of them. Only the defect's own atoms, those with the most spin and the most strongly coupled are given, and none that lies nearly as close to the defect's image in the next cell. The values are for one frozen structure, whose spin can be gathered on fewer atoms than ESR finds. A real centre that hops or tunnels between like distortions shows their average, and one on another of the host's sites may differ.", "approximate_point_group": "C3v", "shells": [{"nucleus": "¹⁰¹Ru", "count": 1, "role": "the defect's own and the one with the most spin in HSE06", "place_Å": "0.00 0.00 0.00", "neighbours": "4 N at 2.11 to 2.13 Å", "spin_on_each_atom": {"HSE06": 1.47, "DD-PBE0": 1.465, "r²SCAN": 1.429, "PBEsol": 1.301, "PBEsol on the mesh": 1.31}, "spin_in_its_sphere_in_HSE06": {"s": 0.006, "p": 0.042, "d": 1.248}, "isotropic_a_MHz": {"HSE06": 53.1, "DD-PBE0": 55.3, "r²SCAN": 67.8, "PBEsol": 30.4, "PBEsol on the mesh": 30.7}, "core's_part_of_a_in_HSE06_MHz": 17.2, "axial_b_MHz": {"HSE06": 29.9, "DD-PBE0": 29.8, "r²SCAN": 27.4, "PBEsol": 27.8, "PBEsol on the mesh": 28.0}, "principal_values_in_HSE06_MHz": [113, 23.2, 23.2], "axis_of_b_in_HSE06": "0.00 0.00 1.00", "quadrupole_coupling_eQVzz/h_MHz": {"HSE06": 188, "DD-PBE0": 187, "r²SCAN": 185, "PBEsol": 164, "PBEsol on the mesh": 164}, "η_in_HSE06": 0.0}, {"nucleus": "²⁷Al", "count": 6, "place_Å": "1.57 2.72 0.23", "from_the_nearest_atom_with_the_most_spin_Å": 3.15, "neighbours": "4 N at 1.82 to 1.90 Å", "spin_on_each_atom": {"HSE06": 0.02, "DD-PBE0": 0.021, "r²SCAN": 0.02, "PBEsol": 0.025, "PBEsol on the mesh": 0.025}, "spin_in_its_sphere_in_HSE06": {"s": 0.001, "p": 0.002, "d": 0.005}, "isotropic_a_MHz": {"HSE06": 5.71, "DD-PBE0": 5.87, "r²SCAN": 6.27, "PBEsol": 8.53, "PBEsol on the mesh": 8.99}, "axial_b_MHz": {"HSE06": -0.6, "DD-PBE0": -0.6, "r²SCAN": -0.61, "PBEsol": -0.69, "PBEsol on the mesh": -0.71}, "principal_values_in_HSE06_MHz": [6.6, 6.01, 4.52], "axis_of_b_in_HSE06": "-0.62 0.18 0.76", "quadrupole_coupling_eQVzz/h_MHz": {"HSE06": -5.55, "DD-PBE0": -5.55, "r²SCAN": -5.38, "PBEsol": -5.28, "PBEsol on the mesh": -5.25}, "η_in_HSE06": 0.15}, {"nucleus": "²⁷Al", "count": 3, "place_Å": "1.54 -0.90 2.67", "from_the_nearest_atom_with_the_most_spin_Å": 3.21, "neighbours": "4 N at 1.86 to 1.93 Å", "spin_on_each_atom": {"HSE06": 0.003, "DD-PBE0": 0.003, "r²SCAN": 0.003, "PBEsol": 0.004, "PBEsol on the mesh": 0.004}, "spin_in_its_sphere_in_HSE06": {"s": 0.001, "p": 0.001}, "isotropic_a_MHz": {"HSE06": 4.8, "DD-PBE0": 4.87, "r²SCAN": 5.58, "PBEsol": 5.72, "PBEsol on the mesh": 5.39}, "axial_b_MHz": {"HSE06": 0.53, "DD-PBE0": 0.53, "r²SCAN": 0.53, "PBEsol": 0.5, "PBEsol on the mesh": 0.51}, "principal_values_in_HSE06_MHz": [5.86, 4.37, 4.18], "axis_of_b_in_HSE06": "0.61 -0.35 0.71", "quadrupole_coupling_eQVzz/h_MHz": {"HSE06": 4.71, "DD-PBE0": 4.71, "r²SCAN": 4.55, "PBEsol": 4.54, "PBEsol on the mesh": 4.51}, "η_in_HSE06": 0.82}, {"nucleus": "¹⁴N", "count": 3, "place_Å": "-1.79 -1.05 -0.42", "from_the_nearest_atom_with_the_most_spin_Å": 2.12, "neighbours": "3 Al at 1.82 to 1.85 Å and 1 Ru at 2.12 Å", "spin_on_each_atom": {"HSE06": 0.102, "DD-PBE0": 0.103, "r²SCAN": 0.113, "PBEsol": 0.128, "PBEsol on the mesh": 0.127}, "spin_in_its_sphere_in_HSE06": {"s": 0.003, "p": 0.047}, "isotropic_a_MHz": {"HSE06": 3.56, "DD-PBE0": 3.51, "r²SCAN": 5.38, "PBEsol": 2.66, "PBEsol on the mesh": 2.99}, "core's_part_of_a_in_HSE06_MHz": -1.91, "axial_b_MHz": {"HSE06": -1.37, "DD-PBE0": -1.38, "r²SCAN": -1.53, "PBEsol": -1.58, "PBEsol on the mesh": -1.55}, "principal_values_in_HSE06_MHz": [5.16, 4.71, 0.81], "axis_of_b_in_HSE06": "0.02 0.01 1.00", "quadrupole_coupling_eQVzz/h_MHz": {"HSE06": 0.89, "DD-PBE0": 0.89, "r²SCAN": 0.99, "PBEsol": 1.13, "PBEsol on the mesh": 1.13}, "η_in_HSE06": 0.03}, {"nucleus": "¹⁴N", "count": 1, "place_Å": "0.00 -0.01 2.13", "from_the_nearest_atom_with_the_most_spin_Å": 2.13, "neighbours": "3 Al at 1.86 Å and 1 Ru at 2.13 Å", "spin_on_each_atom": {"HSE06": 0.009, "DD-PBE0": 0.01, "r²SCAN": 0.009, "PBEsol": 0.022, "PBEsol on the mesh": 0.021}, "spin_in_its_sphere_in_HSE06": {"s": -0.001, "p": -0.008}, "isotropic_a_MHz": {"HSE06": -1.66, "DD-PBE0": -1.63, "r²SCAN": -1.05, "PBEsol": -1.04, "PBEsol on the mesh": -1.03}, "core's_part_of_a_in_HSE06_MHz": 0.23, "axial_b_MHz": {"HSE06": -0.7, "DD-PBE0": -0.7, "r²SCAN": -0.79, "PBEsol": -0.54, "PBEsol on the mesh": -0.54}, "principal_values_in_HSE06_MHz": [-3.06, -0.96, -0.96], "axis_of_b_in_HSE06": "0.00 0.00 1.00", "quadrupole_coupling_eQVzz/h_MHz": {"HSE06": 1.73, "DD-PBE0": 1.73, "r²SCAN": 1.84, "PBEsol": 1.94, "PBEsol on the mesh": 1.92}, "η_in_HSE06": 0.0}, {"nucleus": "²⁷Al", "count": 3, "place_Å": "-1.60 -0.94 -2.25", "from_the_nearest_atom_with_the_most_spin_Å": 2.92, "neighbours": "4 N at 1.85 to 1.92 Å", "spin_on_each_atom": {"HSE06": 0.001, "DD-PBE0": 0.001, "r²SCAN": 0.001, "PBEsol": 0.002, "PBEsol on the mesh": 0.002}, "isotropic_a_MHz": {"HSE06": -0.94, "DD-PBE0": -0.94, "r²SCAN": -1.17, "PBEsol": -1.3, "PBEsol on the mesh": -1.33}, "axial_b_MHz": {"HSE06": 0.75, "DD-PBE0": 0.75, "r²SCAN": 0.75, "PBEsol": 0.69, "PBEsol on the mesh": 0.69}, "principal_values_in_HSE06_MHz": [-1.75, -1.62, 0.56], "axis_of_b_in_HSE06": "0.51 0.30 0.80", "quadrupole_coupling_eQVzz/h_MHz": {"HSE06": -2.26, "DD-PBE0": -2.26, "r²SCAN": -2.09, "PBEsol": -1.98, "PBEsol on the mesh": -2.02}, "η_in_HSE06": 0.97}, {"nucleus": "¹⁴N", "count": 6, "place_Å": "-4.70 -0.90 -0.36", "from_the_nearest_atom_with_the_most_spin_Å": 4.8, "neighbours": "4 Al at 1.86 to 1.89 Å", "spin_on_each_atom": {"HSE06": 0.006, "DD-PBE0": 0.006, "r²SCAN": 0.007, "PBEsol": 0.008, "PBEsol on the mesh": 0.008}, "spin_in_its_sphere_in_HSE06": {"s": 0.001, "p": 0.004}, "isotropic_a_MHz": {"HSE06": 1.18, "DD-PBE0": 1.18, "r²SCAN": 1.43, "PBEsol": 1.53, "PBEsol on the mesh": 1.75}, "core's_part_of_a_in_HSE06_MHz": -0.12, "axial_b_MHz": {"HSE06": 0.19, "DD-PBE0": 0.2, "r²SCAN": 0.22, "PBEsol": 0.25, "PBEsol on the mesh": 0.21}, "principal_values_in_HSE06_MHz": [1.57, 0.99, 0.97], "axis_of_b_in_HSE06": "1.00 0.05 0.07", "quadrupole_coupling_eQVzz/h_MHz": {"HSE06": -0.42, "DD-PBE0": -0.42, "r²SCAN": -0.41, "PBEsol": -0.38, "PBEsol on the mesh": -0.38}, "η_in_HSE06": 0.05}, {"nucleus": "²⁷Al", "count": 3, "place_Å": "0.00 -5.40 0.22", "from_the_nearest_atom_with_the_most_spin_Å": 5.41, "neighbours": "4 N at 1.88 to 1.90 Å", "spin_on_each_atom": {"HSE06": 0.001, "DD-PBE0": 0.001, "r²SCAN": 0.001, "PBEsol": 0.002, "PBEsol on the mesh": 0.001}, "isotropic_a_MHz": {"HSE06": 0.94, "DD-PBE0": 0.96, "r²SCAN": 1.22, "PBEsol": 1.52, "PBEsol on the mesh": 1.18}, "axial_b_MHz": {"HSE06": 0.15, "DD-PBE0": 0.15, "r²SCAN": 0.16, "PBEsol": 0.15, "PBEsol on the mesh": 0.16}, "principal_values_in_HSE06_MHz": [1.24, 0.78, 0.78], "axis_of_b_in_HSE06": "0.00 0.98 -0.22", "quadrupole_coupling_eQVzz/h_MHz": {"HSE06": 2.1, "DD-PBE0": 2.1, "r²SCAN": 2.07, "PBEsol": 2.04, "PBEsol on the mesh": 2.01}, "η_in_HSE06": 0.31}], "agreement_between_methods": {"about": "Each is against HSE06. The overlap is 1 − Σ|s − s′|/Σ(|s| + |s′|) over all atoms, and is 1 where their spins are the same. The counts and the mean are over the shells above that have a principal value of 5 MHz or more in HSE06, and the mean is of the changes' sizes, in the principal value whose axis lies nearest to that of HSE06's largest. DD-PBE0 has nearly HSE06's share of exact exchange in this host, so their agreement is little test.", "DD-PBE0": {"overlap_of_the_atoms'_spins": 1.0, "shells_with_the_same_sign_of_a": "4 of 4", "same_strongest_shell": true, "mean_change_in_the_largest_principal_value_percent": 2}, "r²SCAN": {"overlap_of_the_atoms'_spins": 0.98, "shells_with_the_same_sign_of_a": "4 of 4", "same_strongest_shell": true, "mean_change_in_the_largest_principal_value_percent": 19}, "PBEsol": {"overlap_of_the_atoms'_spins": 0.92, "shells_with_the_same_sign_of_a": "4 of 4", "same_strongest_shell": true, "mean_change_in_the_largest_principal_value_percent": 22}}, "host_crystal": {"space_group": "P6_3mc", "primitive_cell_Å": ["3.1071 0.0000 0.0000", "-1.5536 2.6908 0.0000", "0.0000 0.0000 4.9789"], "supercell_matrix": [[-4, 0, 0], [1, -2, 2], [2, 5, 0]], "nearest_image_Å": 12.4}, "run_times": ["a rough start in PBEsol or PBEsol+U, an HSE06 relaxation, and the couplings in HSE06 and then in the three other methods, and in PBEsol on a mesh, in VASP (160 atoms): 3,694 s on 16 vCPUs (AMD EPYC).", "a rough start in PBEsol or PBEsol+U and an HSE06 relaxation of the other state, in VASP (160 atoms): 1,563 s on 16 vCPUs (AMD EPYC)."]}